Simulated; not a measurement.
{"property": "formation energy and charge levels of a defect in a 2D semiconductor or insulator", "host": "monolayer MoS₂ (2H)", "formula": "MoS2", "defect": "P on a site of S", "symbol": "P_S", "series": ["Atoms on a site of S, in monolayer MoS₂, with what is put in changing", "Monolayers with P on the site of an anion, with the host changing", "P_S in monolayer MoS₂, with the biaxial strain changing"], "method": "Plane-wave PAW DFT in our DFT code, on a free-standing monolayer that repeats only in its plane, with no symmetry and no vibrations. r²SCAN+rVV10 made 53 rough relaxations in a cell of 48 sites at one k-point, from different sites, remade bonds, random moves and net spins, and from the lowest neutral shapes among 120 relaxations in the learned potential PET-MAD and in another. r²SCAN+rVV10 relaxed the lowest few at each charge in the main cell of 108 sites at Γ, and HSE06, which has no dispersion here, relaxed the lowest few of those, and each charge's shape at the next. r²SCAN+rVV10 also tried HSE06's lowest. rev-vdW-DF2 relaxed only r²SCAN+rVV10's lowest, or failing that HSE06's. Each of these three functionals has its own lattice, which is held. Forces were brought under 0.025 eV/Å. The charges from −2 to +2 were tried. The screened hybrid is a single point on HSE06's structure. It is r²SCAN with a share of exact exchange that follows the sheet's calculated screening, from 6% at short range to 100% at long range. Spin–orbit coupling is only in the values that name it, which are single points with any moment along the normal. Each listed charge's lowest state in the main cell was tested by our DFT code's search for lower electronic states. A charged cell is corrected to a lone defect by our own form of the dielectric-slab correction (after Komsa and others, Phys. Rev. X 4, 031044), with r²SCAN+rVV10's static polarisabilities and the far atoms' potentials.", "lab_check_and_known_error": "This kind missed its lab check for levels, sites and ionisation energies, and passed it for the type of doping. The levels were measured by tunnelling in Mo and W dichalcogenides on substrates, while these sheets are free, and are themselves uncertain by 0.1 to 0.35 eV. With spin–orbit shifts added, HSE06's one-electron levels missed 21 measured depths by 0.30 eV on average (14% of the gap, against a mark of 10%), mostly by being shallower, and ordered 87% of clearly different pairs rightly. Its charge transition levels missed 12 by 0.29 eV (15%), the screened hybrid's by 0.27 (14%), and both ordered only 55% rightly. HSE06 had the measured type of doping in 24 of 26 cases, and the site, shape or spin in 10 of 14, some of them measured on thicker crystals, and two hosts' ionisation energies missed by 3% on average. Before doubtful measurements were set aside those were 25 of 29, 10 of 15 and, for three hosts, 6%. No formation energy was checked against a measurement. In r²SCAN+rVV10, and mostly in Mo and W dichalcogenides, a cell about twice as large moved formation energies and levels by 0.02 eV on average (under 1% of the mean energy or gap), though a shallow carrier's can move by 0.2. In that functional VASP repeated 49 formation energies to 0.02 eV on average (0.7% of their mean size), and 99 levels to under 0.01 eV (0.3% of the gap). In 59 cases from across this kind, a search with three times the starts found an HSE06 state that was over 0.1 eV lower (4% of a typical gap) at 10 of 195 charges, by up to 0.85 eV, though at none in a Mo or W dichalcogenide.", "definitions": "A defect counts as named while its guests stay near their sites and no other atom leaves its own by most of a bond. Other defects of the same atoms, such as swaps, weren't searched in full. Charge transition levels are thermodynamic, between the lowest shapes and spins found at each charge, and include the weakly screened energy of charging a sheet in vacuum. Of the band gaps, only the screened hybrid's and G₀W₀'s have that energy too, so a level just beyond another method's edge (a negative depth) can be inside a free sheet's gap. The screened hybrid's depths can be a few tenths of an eV too large, as its gap is mostly wider than G₀W₀'s and lacks spin–orbit coupling. A substrate or a dielectric would narrow the gap, and make donors and acceptors shallower. A carrier spreads over the cell if its mean weight on the outer half of the atoms is over 60% of that on all. A charge that is only such a carrier isn't counted, and a method that doesn't hold a charge has no value for its levels. A defect that is positive at mid-gap acts as a donor, and one that is negative as an acceptor, while a neutral one may still be a deep trap. There two charges are given where a level lies within 0.1 eV, and a neutral defect's spread carrier counts as given up. The screening length is 2π times the in-plane polarisability. One-electron levels are Kohn–Sham eigenvalues above that method's valence band, aligned by the far atoms with no charge correction. They're among the ten bands on either side of the last filled one, less those that spread over the cell. Without spin or spin–orbit coupling each holds two electrons. HSE06's solid reservoirs have r²SCAN+rVV10's cells, which are scaled to its own minimum unless they hold layers, chains or molecules. In a limit that is rich in one of the host's elements, the monolayer sets the other's, and no further compound is considered. A method in which the monolayer is unstable against its elements has no such limits. Heights count from the bent sheet, and nearest atoms are in Å from the defect's middle, with z along the normal. Moments are Hirshfeld's. A small v is a vacancy.", "notes": ["At the charge +2, r²SCAN+rVV10 didn't hold a further hole at the defect.", "At the charge -2, r²SCAN+rVV10 didn't hold a further electron at the defect."], "host_values": {"lattice_constants_Å": {"HSE06": [3.15], "r²SCAN+rVV10": [3.172], "rev-vdW-DF2": [3.17]}, "bonds_in_HSE06_Å": {"Mo–S": [2.39]}, "band_gap_eV": {"HSE06": 2.22, "screened hybrid": 2.75, "r²SCAN+rVV10": 1.77, "rev-vdW-DF2": 1.73, "r²SCAN+rVV10 with spin–orbit coupling": 1.73, "G₀W₀ from r²SCAN, on HSE06's structure": 2.49}, "valence_band_from_the_vacuum_eV": {"HSE06": -6.38, "screened hybrid": -6.66, "r²SCAN+rVV10": -6.16, "rev-vdW-DF2": -6.16, "r²SCAN+rVV10 with spin–orbit coupling": -6.12}, "static_screening_length_in_r²SCAN+rVV10_Å": 42.2, "formation_energy_eV_per_formula_unit": {"HSE06": -2.92, "r²SCAN+rVV10": -2.78, "rev-vdW-DF2": -2.68}}, "formation_energy_when_neutral_eV": {"from black P and α-S": {"HSE06": 2.08, "r²SCAN+rVV10": 2.07, "rev-vdW-DF2": 2.02}, "on the two limits": "They are lower bounds, since a guest's own compounds with the host's elements may form first, which can raise them by several eV.", "Mo-rich, with P from black P": {"HSE06": 0.62, "r²SCAN+rVV10": 0.69, "rev-vdW-DF2": 0.68}, "S-rich, with P from black P": {"HSE06": 2.08, "r²SCAN+rVV10": 2.07, "rev-vdW-DF2": 2.02}}, "charge_with_the_Fermi_level_at_mid_gap": {"HSE06": "-1", "screened hybrid": "-1", "r²SCAN+rVV10": "-1", "rev-vdW-DF2": "-1"}, "charges_stable_within_the_gap": {"HSE06": [0, -1], "screened hybrid": [0, -1]}, "charge_transition_levels": [{"transition": "(+1/0)", "caution": "Some of these results are doubtful; see the notes after them.", "from_the_vacuum_eV": {"HSE06": -6.76, "screened hybrid": -6.71, "r²SCAN+rVV10": -6.49, "rev-vdW-DF2": -6.51, "r²SCAN+rVV10 with spin–orbit coupling": -6.49}, "above_the_valence_band_eV": {"HSE06": -0.38, "screened hybrid": -0.06, "r²SCAN+rVV10": -0.33, "rev-vdW-DF2": -0.35, "r²SCAN+rVV10 with spin–orbit coupling": -0.36}, "below_the_conduction_band_eV": {"HSE06": 2.61, "screened hybrid": 2.81, "r²SCAN+rVV10": 2.1, "rev-vdW-DF2": 2.08, "r²SCAN+rVV10 with spin–orbit coupling": 2.09}, "notes_on_the_results": {"caution": ["At the charge +1 the carrier is lower when spread over the cell in HSE06, where a higher state that holds it is counted."]}}, {"transition": "(0/-1)", "from_the_vacuum_eV": {"HSE06": -5.62, "screened hybrid": -5.61, "r²SCAN+rVV10": -5.57, "rev-vdW-DF2": -5.63, "r²SCAN+rVV10 with spin–orbit coupling": -5.56}, "above_the_valence_band_eV": {"HSE06": 0.75, "screened hybrid": 1.04, "r²SCAN+rVV10": 0.59, "rev-vdW-DF2": 0.53, "r²SCAN+rVV10 with spin–orbit coupling": 0.56}, "below_the_conduction_band_eV": {"HSE06": 1.47, "screened hybrid": 1.71, "r²SCAN+rVV10": 1.17, "rev-vdW-DF2": 1.19, "r²SCAN+rVV10 with spin–orbit coupling": 1.17}}], "agreement_of_the_methods": "HSE06, r²SCAN+rVV10 and rev-vdW-DF2 agree on the sign of the formation energy from the elements, and span 0.06 eV, or 3% of the largest. HSE06, screened hybrid, r²SCAN+rVV10 and rev-vdW-DF2 agree on its charge at mid-gap. From the vacuum, the 4 functionals' (+1/0) levels span 0.27 eV, or 12% of HSE06's gap. From the vacuum, the 4 functionals' (0/-1) levels span 0.06 eV, or 3% of HSE06's gap.", "states": [{"charge": 1, "method": "HSE06", "net_spin_μB": 0, "structure": "One P lies 0.13 Å inwards from a site of S, with 3 Mo at 2.32 Å.", "Bader_charges_e": ["P -0.35"], "one_electron_levels_in_the_gap_eV": {"HSE06": ["0.27: empty, 49% on Mo, 28% on S, 23% on P"], "r²SCAN+rVV10 with spin–orbit coupling": ["0.07 (×2): empty"]}, "charge_correction_eV": 0.77, "nearest_atoms": ["P 0.00 0.00 1.44", "Mo 0.00 -1.85 0.04", "Mo 1.60 0.93 0.04", "Mo -1.60 0.93 0.04", "S 0.00 0.00 -1.51", "S -1.59 2.77 1.56", "S 1.59 2.77 1.56", "S -3.20 -0.01 1.56", "S -1.61 -2.76 1.56", "S 1.61 -2.76 1.56", "S 3.20 -0.01 1.56"]}, {"charge": 0, "method": "HSE06", "net_spin_μB": 1, "structure": "One P lies 0.08 Å inwards from a site of S, with 3 Mo at 2.36 Å.", "largest_moments_μB": ["P 0.43", "Mo 0.09", "Mo 0.09", "Mo 0.09"], "Bader_charges_e": ["P -0.36"], "one_electron_levels_in_the_gap_eV": {"HSE06": ["0.74: down, empty, 39% on Mo, 37% on P, 24% on S"], "r²SCAN+rVV10 with spin–orbit coupling": ["0.27: empty"]}, "nearest_atoms": ["P 0.00 0.00 1.47", "Mo 0.00 -1.85 0.00", "Mo 1.60 0.92 0.00", "Mo -1.60 0.92 0.00", "S 0.00 0.00 -1.53", "S -1.58 2.75 1.55", "S 1.59 -2.74 1.55", "S 3.17 -0.01 1.55", "S 1.58 2.75 1.55", "S -3.17 -0.01 1.55", "S -1.59 -2.74 1.55"]}, {"charge": -1, "method": "HSE06", "net_spin_μB": 0, "structure": "One P lies 0.06 Å outwards from a site of S, with 3 Mo at 2.43 Å.", "Bader_charges_e": ["P -0.44"], "one_electron_levels_in_the_gap_eV": {"HSE06": ["0.12 (×2): filled, 62% on Mo, 27% on S, 11% on P"], "r²SCAN+rVV10 with spin–orbit coupling": ["0.15 (×2): filled"]}, "charge_correction_eV": 0.78, "nearest_atoms": ["P 0.00 0.00 1.59", "Mo 1.57 0.91 -0.03", "Mo 0.00 -1.81 -0.03", "Mo -1.57 0.91 -0.03", "S 0.00 0.00 -1.58", "S 1.57 -2.71 1.53", "S -3.13 0.00 1.53", "S -1.57 2.71 1.53", "S 3.13 0.00 1.53", "S 1.57 2.71 1.53", "S -1.57 -2.71 1.53"]}], "run_times": ["r²SCAN+rVV10 single point in our DFT code (48 atoms): 16 s on 4 vCPUs (AMD EPYC).", "r²SCAN+rVV10 rough relaxations of the search, up to eight in turn, in our DFT code, 14 runs (48 atoms): 19 to 2,496 s each on 4 vCPUs (AMD EPYC, Intel Xeon).", "relaxations with a learned potential, and not DFT (48 atoms): 9 s on one shared H100.", "relaxations with the learned potential PET-MAD, and not DFT (48 atoms): 65 s on 16 vCPUs (AMD EPYC).", "r²SCAN+rVV10 single point in our DFT code, 5 runs (108 atoms): 23 to 46 s each on 16 vCPUs (AMD EPYC).", "r²SCAN+rVV10 relaxation in our DFT code, 6 runs (108 atoms): 29 to 255 s each on 16 vCPUs (AMD EPYC, Intel Xeon).", "HSE06 single point in our DFT code (108 atoms): 13 s on one H200.", "HSE06 relaxation in our DFT code, 4 runs (108 atoms): 94 to 195 s each on 16 vCPUs (AMD EPYC).", "HSE06 search for a lower electronic state in our DFT code, 3 runs (108 atoms): 549 to 2,190 s each on 16 vCPUs (AMD EPYC).", "r²SCAN+rVV10 search for a lower electronic state in our DFT code, 3 runs (108 atoms): 101 to 224 s each on 16 vCPUs (AMD EPYC).", "screened hybrid single point in our DFT code (108 atoms): 22 s on one H200.", "screened hybrid single point with a search for a lower electronic state in our DFT code, 3 runs (108 atoms): 785 to 1,741 s each on 16 vCPUs (AMD EPYC).", "rev-vdW-DF2 single point in our DFT code (108 atoms): 21 s on 16 vCPUs (AMD EPYC).", "rev-vdW-DF2 relaxation with a search for a lower electronic state in our DFT code, 3 runs (108 atoms): 40 to 83 s each on 16 vCPUs (AMD EPYC).", "r²SCAN+rVV10 spin–orbit single point in our DFT code (108 atoms): 10 s on one H200.", "r²SCAN+rVV10 spin–orbit single point with a search for a lower electronic state in our DFT code, 3 runs (108 atoms): 113 to 276 s each on 32 vCPUs (AMD EPYC)."]}